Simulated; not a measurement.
{"material": "amorphous Si₇₂Ba₂₃B₅ oxide", "family": "silicate glasses and oxynitrides", "design": {"base": "Si", "second": "Ba", "second_percent": 23, "third": "B", "third_percent": 5, "fourth": null, "fourth_percent": 0, "nitrogen": 0}, "nominal_atomic_percent": {"B": 1.82, "Ba": 8.38, "O": 63.57, "Si": 26.23}, "method": "One cell of this glass, which learned potentials quenched from the melt and DFT then relaxed. One cell's values scatter about the glass's. Springs kept the hot anions from pairing. So fast a quench leaves more disorder than a real glass has, and the composition may really crystallise or unmix. VASP then calculated the cells in r²SCAN+rVV10 at one k-point, without spin. A cell counts as relaxed if no force is over 0.15 eV/Å. A learned potential proposes how the ions follow a strain or a field, and directions in which it slides are pinned. That can leave one cell's modulus a fifth too high. The moduli are Voigt's averages, an upper bound. Neighbours are counted within 1.32 times the cation's usual distance to its three nearest anions, and their means are over the cations. The mean bond length averages each kind of bond's median. The formation energy is from the elements' crystals and molecules, whose runs had their own cutoff and k-meshes, with no correction. The electrons' responses are plain r²SCAN's. The spectrum is of independent electrons on a finer mesh, with the empty bands raised by HSE06's shift. Tauc's line is fitted where α is 30,000 to 200,000 per cm, and no gap is given where it ends well below the cells' lowest transitions. The index is at 633 nm, from ε∞ in a finite field, with that spectrum's dispersion.", "check_against_measurements": {"summary": "Against measurements on dense films and bulk glasses of oxides and oxynitrides, this method's mean error, and its root-mean-square error in a change, were: density 1% low and 5% (45 cases); Young's modulus 18% low and 21% (29 cases); index 1% high and 3% (34 cases); dielectric constant κ 3% low and 37% (76 cases); Tauc gap 13% low and 23% (31 cases, and 1 with no value). Over amorphous materials of all sorts, they were 1% high and 2% for 50 bond lengths, and 1% high and 13% for 53 coordination numbers. No formation energy or thermal conductivity was compared.", "properties": {"density": {"bar": "met", "least_change_taken_as_resolved": "12%"}, "Young's modulus": {"bar": "missed, with an error in a change of 21% (23% among films), against a bar of 11% and 64% for predicting no change", "least_change_taken_as_resolved": "26%"}, "refractive index": {"bar": "missed, with an error in a change of 4.1% among films, against a bar of 3.5% and 19% for predicting no change", "least_change_taken_as_resolved": "7%"}, "dielectric constant κ": {"bar": "missed, with an error in a change of 37% (45% among films), against a bar of 15% and 90% for predicting no change", "least_change_taken_as_resolved": "45%"}, "Tauc gap": {"bar": "missed, with an error in a change of 23%, against a bar of 9% and 39% for predicting no change", "least_change_taken_as_resolved": "26%"}, "mean bond length": {"bar": "missed, with an error in a change of 2.7% among films, against a bar of 2% and 22% for predicting no change", "least_change_taken_as_resolved": "4%"}, "mean coordination number": {"bar": "missed, with an error in a change of 13% (15% among films), against a bar of 10% and 69% for predicting no change", "least_change_taken_as_resolved": "17%"}}}, "atoms_in_the_cell": {"B": 2, "Ba": 8, "O": 63, "Si": 26}, "density_g_per_cm3": 3.193, "youngs_modulus_gpa": 43.606, "mean_coordination": 4.639, "mean_bond_length_angstrom": 2.02, "formation_energy_ev_per_atom": -3.041, "bulk_modulus_gpa": 41.047, "shear_modulus_gpa": 16.481, "failures": [], "structure_from_the_learned_potential": {"cubic_cell_side_angstrom": 11.433, "positions_angstrom": {"B": [[2.301, 8.083, 1.088], [5.382, 4.693, 3.392]], "Ba": [[1.008, 0.428, 5.216], [9.743, 8.692, 5.791], [4.325, 10.736, 1.136], [8.008, 6.132, 1.788], [3.15, 6.869, 9.603], [9.955, 9.484, 1.385], [9.0, 2.587, 2.052], [2.552, 4.27, 5.504]], "O": [[8.264, 3.89, 8.813], [4.807, 3.534, 4.082], [5.651, 4.17, 9.029], [3.464, 8.473, 0.629], [11.203, 11.176, 10.104], [5.488, 8.355, 3.256], [3.093, 4.257, 0.939], [11.366, 4.813, 5.032], [7.365, 10.781, 8.939], [6.141, 4.523, 6.438], [8.248, 8.454, 3.394], [6.717, 10.117, 4.94], [2.837, 11.386, 7.601], [4.791, 10.243, 8.937], [10.032, 4.89, 2.853], [1.184, 2.651, 1.704], [4.746, 7.61, 5.651], [9.839, 11.416, 5.759], [7.549, 6.121, 10.377], [6.79, 10.677, 2.665], [4.286, 2.07, 1.99], [10.495, 7.016, 0.939], [9.926, 2.532, 4.858], [6.742, 4.971, 3.911], [1.77, 1.394, 9.516], [0.69, 9.435, 4.492], [2.371, 10.295, 9.932], [8.719, 0.516, 10.843], [2.93, 8.645, 7.935], [2.008, 2.322, 7.003], [11.022, 0.602, 2.392], [7.921, 8.302, 0.486], [0.559, 4.811, 0.236], [6.486, 8.421, 9.777], [0.345, 7.088, 10.011], [3.654, 5.015, 7.579], [2.846, 7.803, 3.94], [4.166, 2.012, 8.711], [0.203, 7.061, 3.728], [10.011, 1.856, 8.973], [9.955, 5.513, 9.658], [6.699, 1.791, 9.519], [2.777, 1.877, 4.192], [4.955, 2.923, 11.127], [1.538, 0.312, 0.504], [5.544, 4.394, 1.936], [10.631, 7.211, 7.544], [10.373, 3.66, 7.176], [7.791, 1.149, 4.418], [8.558, 4.017, 0.069], [1.772, 6.893, 0.627], [6.466, 8.965, 7.257], [7.211, 6.857, 5.83], [10.829, 1.836, 0.095], [5.197, 0.833, 4.092], [1.481, 8.784, 2.024], [9.206, 8.035, 9.598], [6.217, 11.368, 11.333], [4.515, 5.855, 3.635], [8.384, 2.008, 6.893], [1.325, 4.939, 2.813], [5.651, 6.582, 7.941], [8.727, 4.822, 5.532]], "Si": [[9.208, 2.873, 8.015], [9.007, 1.298, 5.554], [1.535, 4.189, 1.374], [6.612, 0.087, 4.098], [10.39, 6.982, 9.073], [8.561, 4.825, 10.137], [5.224, 5.004, 7.718], [4.405, 7.397, 4.078], [4.493, 3.45, 1.124], [6.872, 9.211, 3.524], [7.817, 7.757, 10.434], [7.188, 5.252, 5.441], [5.98, 7.55, 6.682], [11.359, 5.468, 3.484], [4.225, 2.085, 3.639], [7.181, 0.39, 10.201], [10.1, 3.991, 5.625], [1.316, 8.297, 3.596], [6.263, 9.622, 8.733], [3.224, 10.066, 8.497], [0.272, 6.444, 0.113], [2.705, 1.525, 8.155], [10.162, 1.004, 10.301], [0.449, 1.295, 1.265], [5.357, 2.684, 9.58], [1.376, 0.058, 10.322]]}}, "structure_relaxed_by_dft": {"cubic_cell_side_angstrom": 11.413, "positions_angstrom": {"B": [[2.294, 8.069, 1.085], [5.378, 4.672, 3.388]], "Ba": [[0.975, 0.455, 5.24], [9.752, 8.678, 5.769], [4.294, 10.713, 1.151], [7.989, 6.133, 1.779], [3.142, 6.85, 9.596], [9.944, 9.476, 1.417], [8.974, 2.586, 2.062], [2.557, 4.289, 5.498]], "O": [[8.249, 3.9, 8.782], [4.808, 3.514, 4.082], [5.654, 4.174, 9.024], [3.467, 8.442, 0.627], [11.189, 11.15, 10.074], [5.486, 8.327, 3.232], [3.084, 4.251, 0.914], [11.359, 4.792, 5.017], [7.358, 10.769, 8.936], [6.143, 4.521, 6.433], [8.254, 8.44, 3.383], [6.696, 10.086, 4.921], [2.815, 11.373, 7.591], [4.777, 10.238, 8.908], [10.014, 4.88, 2.842], [1.184, 2.647, 1.706], [4.748, 7.614, 5.635], [9.798, 11.38, 5.74], [7.534, 6.117, 10.36], [6.79, 10.656, 2.643], [4.262, 2.066, 1.987], [10.456, 7.008, 0.93], [9.908, 2.519, 4.847], [6.741, 4.955, 3.901], [1.791, 1.398, 9.526], [0.684, 9.431, 4.492], [2.368, 10.265, 9.916], [8.706, 0.494, 10.854], [2.927, 8.62, 7.906], [2.008, 2.347, 7.007], [10.995, 0.599, 2.415], [7.916, 8.31, 0.474], [0.541, 4.799, 0.227], [6.463, 8.412, 9.759], [0.338, 7.089, 9.982], [3.656, 5.021, 7.579], [2.843, 7.797, 3.924], [4.184, 2.0, 8.694], [0.206, 7.052, 3.72], [9.97, 1.84, 8.969], [9.942, 5.5, 9.667], [6.724, 1.804, 9.512], [2.749, 1.884, 4.191], [4.962, 2.911, 11.109], [1.535, 0.297, 0.521], [5.532, 4.385, 1.931], [10.617, 7.136, 7.502], [10.365, 3.632, 7.168], [7.762, 1.148, 4.406], [8.521, 4.0, 0.069], [1.747, 6.886, 0.624], [6.468, 8.965, 7.242], [7.211, 6.855, 5.811], [10.814, 1.82, 0.105], [5.168, 0.812, 4.07], [1.476, 8.784, 2.019], [9.178, 8.014, 9.538], [6.178, 11.366, 11.315], [4.506, 5.834, 3.643], [8.356, 2.001, 6.879], [1.331, 4.937, 2.801], [5.662, 6.582, 7.927], [8.725, 4.815, 5.53]], "Si": [[9.184, 2.862, 8.002], [8.977, 1.293, 5.539], [1.528, 4.184, 1.362], [6.589, 0.079, 4.082], [10.372, 6.957, 9.039], [8.537, 4.816, 10.12], [5.229, 5.006, 7.713], [4.398, 7.382, 4.066], [4.481, 3.442, 1.116], [6.867, 9.188, 3.501], [7.804, 7.753, 10.404], [7.188, 5.246, 5.429], [5.983, 7.55, 6.668], [11.341, 5.459, 3.476], [4.2, 2.075, 3.637], [7.173, 0.393, 10.201], [10.094, 3.977, 5.618], [1.313, 8.294, 3.592], [6.25, 9.618, 8.718], [3.212, 10.045, 8.474], [0.252, 6.433, 0.1], [2.709, 1.535, 8.151], [10.139, 0.989, 10.296], [0.449, 1.287, 1.285], [5.369, 2.68, 9.562], [1.381, 0.053, 10.314]]}}, "run_times": ["melt and quench on the learned potential PET-MAD-S 1.6 (with VASP's single points, to correct its pressure), 6 runs (99 to 101 atoms): 5,243 to 6,402 s each on 4 vCPUs (AMD EPYC).", "r²SCAN+rVV10 relaxation in VASP, 6 runs (99 to 101 atoms): 357 to 4,277 s each on 16 vCPUs (AMD EPYC).", "r²SCAN response to a field in VASP, 4 runs (99 to 101 atoms): 990 to 1,886 s each on 16 vCPUs (AMD EPYC, Intel Xeon).", "r²SCAN response to a field in VASP (again, by damped steps, as the Born charges had missed their sum rule), 2 runs (99 atoms): 1,629 to 2,878 s each on 16 vCPUs (AMD EPYC).", "r²SCAN+rVV10 force constants in VASP, 4 runs (99 to 101 atoms): 584 to 973 s each on 16 vCPUs (AMD EPYC).", "r²SCAN+rVV10 elastic constants in VASP, 6 runs (99 to 101 atoms): 903 to 1,471 s each on 16 vCPUs (AMD EPYC, Intel Xeon).", "HSE06 levels in VASP, 4 runs (99 to 101 atoms): 200 to 238 s each on 16 vCPUs (AMD EPYC, Intel Xeon).", "r²SCAN optical spectrum in VASP, 4 runs (99 to 101 atoms): 502 to 862 s each on 16 vCPUs (AMD EPYC)."]}